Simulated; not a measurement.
{"series": "Adatoms on Al(110)", "what_changes": "the adatom", "about": "These values are gathered from the members' own records, and the series may have further members that aren't given here. A pair of members is compared in the methods that have both. The methods disagree on it if two put it in opposite orders, each by more than any stated margin, and it's otherwise too close to tell if one is within that margin. Signs are counted likewise. A percentage is null where the mean size is within the margin. Agreement between methods doesn't show that they're right.", "quantities": [{"quantity": "barrier for hopping, in the easiest direction, in eV", "methods_and_checks": ["Plane-wave PAW in the DFT code. Sites and paths were searched on a learned potential that was corrected to each member's first method, and were converged in every semilocal one, while any hybrid's values are single points. A barrier for hopping is the highest saddle on the lowest route that was found from the adatom's lowest site to a copy of it, less that site's energy. On flat faces, mostly of metals, r²SCAN+rVV10's barriers have a median error of 26% against 87 measurements, which misses our mark of 20%."], "members": [{"member": "H", "r²SCAN+rVV10": 0.292, "PBEsol": 0.212, "RPBE": 0.312}, {"member": "B", "r²SCAN+rVV10": 0.713, "PBEsol": 0.651, "RPBE": 0.593}, {"member": "C", "r²SCAN+rVV10": 0.585, "PBEsol": 0.565, "RPBE": 0.529}, {"member": "N", "r²SCAN+rVV10": 0.796, "PBEsol": 0.673, "RPBE": 0.634}, {"member": "O", "r²SCAN+rVV10": 0.942, "PBEsol": 0.798, "RPBE": 0.778}, {"member": "F", "r²SCAN+rVV10": 0.244, "PBEsol": 0.182, "RPBE": 0.284}, {"member": "Na", "r²SCAN+rVV10": 0.112, "PBEsol": 0.108, "RPBE": 0.108}, {"member": "Mg", "r²SCAN+rVV10": 0.339, "PBEsol": 0.298, "RPBE": 0.3}, {"member": "Al", "r²SCAN+rVV10": 0.615, "PBEsol": 0.557, "RPBE": 0.554}, {"member": "Si", "r²SCAN+rVV10": 0.814, "PBEsol": 0.759, "RPBE": 0.741}, {"member": "P", "r²SCAN+rVV10": 0.672, "PBEsol": 0.743, "RPBE": 0.554}, {"member": "S", "note": "Its own record lists a doubt.", "r²SCAN+rVV10": 0.469, "PBEsol": 0.244, "RPBE": 0.382}, {"member": "Cl", "r²SCAN+rVV10": 0.14, "PBEsol": 0.085, "RPBE": 0.179}, {"member": "V", "note": "Its own record lists a doubt, and the adatom is only metastable on the surface. A rearranged structure has an adsorption energy of -4.83 eV in r²SCAN+rVV10.", "r²SCAN+rVV10": 0.392}, {"member": "Cr", "note": "Its own record lists a doubt, and the adatom is only metastable on the surface. A rearranged structure has an adsorption energy of -3.58 eV in r²SCAN+rVV10.", "r²SCAN+rVV10": 0.498, "PBEsol": 0.454, "RPBE": 0.465}, {"member": "Mn", "note": "Its own record lists a doubt, and the adatom is only metastable on the surface. A rearranged structure has an adsorption energy of -3.62 eV in r²SCAN+rVV10.", "r²SCAN+rVV10": 0.559, "PBEsol": 0.55, "RPBE": 0.557}, {"member": "Co", "note": "Its own record lists a doubt, and the adatom is only metastable on the surface. A rearranged structure has an adsorption energy of -5.09 eV in r²SCAN+rVV10.", "r²SCAN+rVV10": 0.708, "PBEsol": 0.746, "RPBE": 0.692}, {"member": "Ni", "note": "Its own record lists a doubt, and the adatom is only metastable on the surface. A rearranged structure has an adsorption energy of -5.51 eV in r²SCAN+rVV10.", "r²SCAN+rVV10": 0.695, "PBEsol": 0.641, "RPBE": 0.62}, {"member": "Cu", "note": "Its own record lists a doubt, and the adatom is only metastable on the surface. A rearranged structure has an adsorption energy of -4.20 eV in r²SCAN+rVV10.", "r²SCAN+rVV10": 0.579, "PBEsol": 0.527, "RPBE": 0.483}, {"member": "Zn", "r²SCAN+rVV10": 0.403, "PBEsol": 0.372, "RPBE": 0.279}, {"member": "Ga", "r²SCAN+rVV10": 0.517, "PBEsol": 0.482, "RPBE": 0.424}, {"member": "Ge", "note": "Its own record lists a doubt.", "r²SCAN+rVV10": 0.745, "PBEsol": 0.691, "RPBE": 0.658}, {"member": "Y", "note": "Its own record lists a doubt, and the adatom is only metastable on the surface. A rearranged structure has an adsorption energy of -5.65 eV in r²SCAN+rVV10.", "r²SCAN+rVV10": 0.338}, {"member": "Rh", "note": "Its own record lists a doubt, and the adatom is only metastable on the surface. A rearranged structure has an adsorption energy of -7.58 eV in r²SCAN+rVV10.", "r²SCAN+rVV10": 0.75, "PBEsol": 0.742, "RPBE": 0.687}, {"member": "Pd", "note": "Its own record lists a doubt, and the adatom is only metastable on the surface. A rearranged structure has an adsorption energy of -5.93 eV in r²SCAN+rVV10.", "r²SCAN+rVV10": 0.718, "PBEsol": 0.669, "RPBE": 0.64}, {"member": "Ag", "r²SCAN+rVV10": 0.517, "PBEsol": 0.499, "RPBE": 0.409}, {"member": "In", "r²SCAN+rVV10": 0.421, "PBEsol": 0.406, "RPBE": 0.341}, {"member": "Sb", "r²SCAN+rVV10": 0.731, "PBEsol": 0.677, "RPBE": 0.63}, {"member": "Au", "r²SCAN+rVV10": 0.687, "PBEsol": 0.623, "RPBE": 0.559}, {"member": "Pb", "r²SCAN+rVV10": 0.611, "PBEsol": 0.569, "RPBE": 0.527}, {"member": "Bi", "r²SCAN+rVV10": 0.68, "PBEsol": 0.622, "RPBE": 0.576}], "agreement": {"margin": 0.02, "all methods": {"on_each_member's_sign": {"agree": 29, "disagree": 0}, "on_each_pair's_order": {"agree": 339, "disagree": 22, "too_close_to_tell": 45}}, "PBEsol against r²SCAN+rVV10": {"on_each_member's_sign": {"agree": 29, "disagree": 0}, "on_each_pair's_order": {"agree": 355, "disagree": 14, "too_close_to_tell": 37}, "mean_difference": -0.0485, "mean_absolute_difference_as_percent_of_the_mean_size": 9.8, "mean_absolute_difference_in_changes_between_members_as_percent_of_their_mean_size": 23.0}, "RPBE against r²SCAN+rVV10": {"on_each_member's_sign": {"agree": 29, "disagree": 0}, "on_each_pair's_order": {"agree": 355, "disagree": 9, "too_close_to_tell": 42}, "mean_difference": -0.0709, "mean_absolute_difference_as_percent_of_the_mean_size": 13.6, "mean_absolute_difference_in_changes_between_members_as_percent_of_their_mean_size": 26.5}}}, {"quantity": "barrier for hopping, in any other direction, in eV", "methods_and_checks": ["Plane-wave PAW in the DFT code. Sites and paths were searched on a learned potential that was corrected to each member's first method, and were converged in every semilocal one, while any hybrid's values are single points. A barrier for hopping is the highest saddle on the lowest route that was found from the adatom's lowest site to a copy of it, less that site's energy. On flat faces, mostly of metals, r²SCAN+rVV10's barriers have a median error of 26% against 87 measurements, which misses our mark of 20%."], "members": [{"member": "H", "r²SCAN+rVV10": 0.425, "PBEsol": 0.289, "RPBE": 0.389}, {"member": "B", "r²SCAN+rVV10": 1.095, "PBEsol": 1.083, "RPBE": 0.948}, {"member": "C", "r²SCAN+rVV10": 0.701, "PBEsol": 0.729, "RPBE": 0.625}, {"member": "F", "r²SCAN+rVV10": 0.56, "PBEsol": 0.448, "RPBE": 0.552}, {"member": "Na", "r²SCAN+rVV10": 0.4, "PBEsol": 0.389, "RPBE": 0.354}, {"member": "Mg", "r²SCAN+rVV10": 0.754, "PBEsol": 0.717, "RPBE": 0.613}, {"member": "Al", "r²SCAN+rVV10": 0.988, "PBEsol": 0.943, "RPBE": 0.799}, {"member": "Si", "r²SCAN+rVV10": 1.009, "PBEsol": 0.987, "RPBE": 0.808}, {"member": "S", "note": "Its own record lists a doubt.", "r²SCAN+rVV10": 0.565, "PBEsol": 0.416, "RPBE": 0.434}, {"member": "Cl", "r²SCAN+rVV10": 0.413, "PBEsol": 0.27, "RPBE": 0.402}, {"member": "Ti", "note": "Its own record lists a doubt, and the adatom is only metastable on the surface. A rearranged structure has an adsorption energy of -5.25 eV in r²SCAN+rVV10.", "r²SCAN+rVV10": 1.773, "PBEsol": 1.804, "RPBE": 1.587}, {"member": "V", "note": "Its own record lists a doubt, and the adatom is only metastable on the surface. A rearranged structure has an adsorption energy of -4.83 eV in r²SCAN+rVV10.", "r²SCAN+rVV10": 1.618, "PBEsol": 1.679, "RPBE": 1.394}, {"member": "Cr", "note": "Its own record lists a doubt, and the adatom is only metastable on the surface. A rearranged structure has an adsorption energy of -3.58 eV in r²SCAN+rVV10.", "r²SCAN+rVV10": 1.225, "PBEsol": 1.45, "RPBE": 1.16}, {"member": "Mn", "note": "Its own record lists a doubt, and the adatom is only metastable on the surface. A rearranged structure has an adsorption energy of -3.62 eV in r²SCAN+rVV10.", "r²SCAN+rVV10": 1.226, "PBEsol": 1.505, "RPBE": 1.235}, {"member": "Co", "note": "Its own record lists a doubt, and the adatom is only metastable on the surface. A rearranged structure has an adsorption energy of -5.09 eV in r²SCAN+rVV10.", "r²SCAN+rVV10": 1.735, "PBEsol": 1.739, "RPBE": 1.449}, {"member": "Ni", "note": "Its own record lists a doubt, and the adatom is only metastable on the surface. A rearranged structure has an adsorption energy of -5.51 eV in r²SCAN+rVV10.", "r²SCAN+rVV10": 1.568, "PBEsol": 1.454, "RPBE": 1.249}, {"member": "Cu", "note": "Its own record lists a doubt, and the adatom is only metastable on the surface. A rearranged structure has an adsorption energy of -4.20 eV in r²SCAN+rVV10.", "r²SCAN+rVV10": 1.336, "PBEsol": 1.204, "RPBE": 1.037}, {"member": "Zn", "r²SCAN+rVV10": 0.759, "PBEsol": 0.733, "RPBE": 0.474}, {"member": "Ga", "r²SCAN+rVV10": 0.806, "PBEsol": 0.785, "RPBE": 0.586}, {"member": "Ge", "note": "Its own record lists a doubt.", "r²SCAN+rVV10": 0.914, "PBEsol": 0.899, "RPBE": 0.72}, {"member": "Y", "note": "Its own record lists a doubt, and the adatom is only metastable on the surface. A rearranged structure has an adsorption energy of -5.65 eV in r²SCAN+rVV10.", "r²SCAN+rVV10": 1.738, "PBEsol": 1.647, "RPBE": 1.51}, {"member": "Zr", "note": "Its own record lists a doubt, and the adatom is only metastable on the surface. A rearranged structure has an adsorption energy of -6.70 eV in r²SCAN+rVV10.", "r²SCAN+rVV10": 2.26, "PBEsol": 2.078, "RPBE": 1.857}, {"member": "Nb", "note": "Its own record lists a doubt, and the adatom is only metastable on the surface. A rearranged structure has an adsorption energy of -6.70 eV in r²SCAN+rVV10.", "r²SCAN+rVV10": 2.206, "PBEsol": 2.295, "RPBE": 1.936}, {"member": "Mo", "note": "Its own record lists a doubt, and the adatom is only metastable on the surface. A rearranged structure has an adsorption energy of -5.59 eV in r²SCAN+rVV10.", "r²SCAN+rVV10": 2.197, "PBEsol": 2.264, "RPBE": 1.792}, {"member": "Rh", "note": "Its own record lists a doubt, and the adatom is only metastable on the surface. A rearranged structure has an adsorption energy of -7.58 eV in r²SCAN+rVV10.", "r²SCAN+rVV10": 1.834, "PBEsol": 1.774, "RPBE": 1.426}, {"member": "Pd", "note": "Its own record lists a doubt, and the adatom is only metastable on the surface. A rearranged structure has an adsorption energy of -5.93 eV in r²SCAN+rVV10.", "r²SCAN+rVV10": 1.708, "PBEsol": 1.511, "RPBE": 1.404}, {"member": "Ag", "r²SCAN+rVV10": 0.877, "PBEsol": 0.971, "RPBE": 0.625}, {"member": "In", "r²SCAN+rVV10": 0.705, "PBEsol": 0.716, "RPBE": 0.517}, {"member": "Sb", "r²SCAN+rVV10": 0.741, "RPBE": 0.636}, {"member": "Ir", "note": "Its own record lists a doubt, and the adatom is only metastable on the surface. A rearranged structure has an adsorption energy of -9.23 eV in r²SCAN+rVV10.", "r²SCAN+rVV10": 2.184, "PBEsol": 2.114, "RPBE": 1.737}, {"member": "Pt", "note": "Its own record lists a doubt, and the adatom is only metastable on the surface. A rearranged structure has an adsorption energy of -8.09 eV in r²SCAN+rVV10.", "r²SCAN+rVV10": 1.885, "PBEsol": 1.761, "RPBE": 1.504}, {"member": "Au", "r²SCAN+rVV10": 1.041, "PBEsol": 1.168, "RPBE": 0.761}, {"member": "Pb", "r²SCAN+rVV10": 0.814, "PBEsol": 0.841, "RPBE": 0.672}, {"member": "Bi", "r²SCAN+rVV10": 0.707, "PBEsol": 0.781, "RPBE": 0.612}], "agreement": {"margin": 0.02, "all methods": {"on_each_member's_sign": {"agree": 34, "disagree": 0}, "on_each_pair's_order": {"agree": 505, "disagree": 31, "too_close_to_tell": 25}}, "RPBE against r²SCAN+rVV10": {"on_each_member's_sign": {"agree": 34, "disagree": 0}, "on_each_pair's_order": {"agree": 517, "disagree": 19, "too_close_to_tell": 25}, "mean_difference": -0.205, "mean_absolute_difference_as_percent_of_the_mean_size": 17.1, "mean_absolute_difference_in_changes_between_members_as_percent_of_their_mean_size": 21.9}, "PBEsol against r²SCAN+rVV10": {"on_each_member's_sign": {"agree": 33, "disagree": 0}, "on_each_pair's_order": {"agree": 491, "disagree": 16, "too_close_to_tell": 21}, "mean_difference": -0.0176, "mean_absolute_difference_as_percent_of_the_mean_size": 7.0, "mean_absolute_difference_in_changes_between_members_as_percent_of_their_mean_size": 18.2}}}, {"quantity": "adsorption energy, in eV", "methods_and_checks": ["Plane-wave PAW in the DFT code. Sites and paths were searched on a learned potential that was corrected to each member's first method, and were converged in every semilocal one, while any hybrid's values are single points. An adsorption energy is from the clean slab and the free atom, and is negative where the atom binds. Against 26 measured adsorption energies of metal atoms, nearly all on metals, r²SCAN+rVV10's median error is 26% (0.53 eV; always guessing the measured median gives 15%), and it binds too strongly in 21. That misses our mark of 10%."], "members": [{"member": "H", "r²SCAN+rVV10": -2.465, "PBEsol": -2.403, "RPBE": -2.316}, {"member": "B", "r²SCAN+rVV10": -5.585, "PBEsol": -5.938, "RPBE": -5.167}, {"member": "C", "r²SCAN+rVV10": -6.718, "PBEsol": -7.3, "RPBE": -6.374}, {"member": "N", "r²SCAN+rVV10": -6.206, "PBEsol": -6.729, "RPBE": -5.862}, {"member": "O", "r²SCAN+rVV10": -7.164, "PBEsol": -7.523, "RPBE": -6.623}, {"member": "F", "r²SCAN+rVV10": -5.553, "PBEsol": -5.77, "RPBE": -5.287}, {"member": "Na", "r²SCAN+rVV10": -1.723, "PBEsol": -1.688, "RPBE": -1.466}, {"member": "Mg", "r²SCAN+rVV10": -1.81, "PBEsol": -1.733, "RPBE": -1.332}, {"member": "Al", "r²SCAN+rVV10": -3.742, "PBEsol": -3.8, "RPBE": -3.22}, {"member": "Si", "r²SCAN+rVV10": -4.995, "PBEsol": -5.216, "RPBE": -4.494}, {"member": "P", "r²SCAN+rVV10": -4.615, "PBEsol": -5.01, "RPBE": -4.201}, {"member": "S", "note": "Its own record lists a doubt.", "r²SCAN+rVV10": -5.112, "PBEsol": -5.26, "RPBE": -4.588}, {"member": "Cl", "r²SCAN+rVV10": -4.023, "PBEsol": -4.035, "RPBE": -3.631}, {"member": "Ti", "note": "Its own record lists a doubt, and the adatom is only metastable on the surface. A rearranged structure has an adsorption energy of -5.25 eV in r²SCAN+rVV10.", "r²SCAN+rVV10": -4.088, "PBEsol": -4.943, "RPBE": -4.129}, {"member": "V", "note": "Its own record lists a doubt, and the adatom is only metastable on the surface. A rearranged structure has an adsorption energy of -4.83 eV in r²SCAN+rVV10.", "r²SCAN+rVV10": -3.822, "PBEsol": -4.507, "RPBE": -3.726}, {"member": "Cr", "note": "Its own record lists a doubt, and the adatom is only metastable on the surface. A rearranged structure has an adsorption energy of -3.58 eV in r²SCAN+rVV10.", "r²SCAN+rVV10": -2.908, "PBEsol": -3.306, "RPBE": -2.658}, {"member": "Mn", "note": "Its own record lists a doubt, and the adatom is only metastable on the surface. A rearranged structure has an adsorption energy of -3.62 eV in r²SCAN+rVV10.", "r²SCAN+rVV10": -3.105, "PBEsol": -3.688, "RPBE": -2.85}, {"member": "Co", "note": "Its own record lists a doubt, and the adatom is only metastable on the surface. A rearranged structure has an adsorption energy of -5.09 eV in r²SCAN+rVV10.", "r²SCAN+rVV10": -4.492, "PBEsol": -5.821, "RPBE": -4.432}, {"member": "Ni", "note": "Its own record lists a doubt, and the adatom is only metastable on the surface. A rearranged structure has an adsorption energy of -5.51 eV in r²SCAN+rVV10.", "r²SCAN+rVV10": -5.167, "PBEsol": -5.904, "RPBE": -4.732}, {"member": "Cu", "note": "Its own record lists a doubt, and the adatom is only metastable on the surface. A rearranged structure has an adsorption energy of -4.20 eV in r²SCAN+rVV10.", "r²SCAN+rVV10": -4.027, "PBEsol": -4.066, "RPBE": -3.191}, {"member": "Zn", "r²SCAN+rVV10": -1.615, "PBEsol": -1.575, "RPBE": -0.878}, {"member": "Ga", "r²SCAN+rVV10": -3.43, "PBEsol": -3.505, "RPBE": -2.776}, {"member": "Ge", "note": "Its own record lists a doubt.", "r²SCAN+rVV10": -4.614, "PBEsol": -4.799, "RPBE": -3.984}, {"member": "Y", "note": "Its own record lists a doubt, and the adatom is only metastable on the surface. A rearranged structure has an adsorption energy of -5.65 eV in r²SCAN+rVV10.", "r²SCAN+rVV10": -4.631, "PBEsol": -4.858, "RPBE": -4.109}, {"member": "Zr", "note": "Its own record lists a doubt, and the adatom is only metastable on the surface. A rearranged structure has an adsorption energy of -6.70 eV in r²SCAN+rVV10.", "r²SCAN+rVV10": -5.333, "PBEsol": -6.09, "RPBE": -5.129}, {"member": "Nb", "note": "Its own record lists a doubt, and the adatom is only metastable on the surface. A rearranged structure has an adsorption energy of -6.70 eV in r²SCAN+rVV10.", "r²SCAN+rVV10": -5.26, "PBEsol": -6.217, "RPBE": -5.157}, {"member": "Mo", "note": "Its own record lists a doubt, and the adatom is only metastable on the surface. A rearranged structure has an adsorption energy of -5.59 eV in r²SCAN+rVV10.", "r²SCAN+rVV10": -4.307, "PBEsol": -5.509, "RPBE": -4.309}, {"member": "Rh", "note": "Its own record lists a doubt, and the adatom is only metastable on the surface. A rearranged structure has an adsorption energy of -7.58 eV in r²SCAN+rVV10.", "r²SCAN+rVV10": -6.96, "PBEsol": -7.849, "RPBE": -6.365}, {"member": "Pd", "note": "Its own record lists a doubt, and the adatom is only metastable on the surface. A rearranged structure has an adsorption energy of -5.93 eV in r²SCAN+rVV10.", "r²SCAN+rVV10": -5.67, "PBEsol": -5.768, "RPBE": -4.577}, {"member": "Ag", "r²SCAN+rVV10": -3.063, "PBEsol": -3.2, "RPBE": -2.255}, {"member": "In", "r²SCAN+rVV10": -3.079, "PBEsol": -3.159, "RPBE": -2.452}, {"member": "Sb", "r²SCAN+rVV10": -3.723, "PBEsol": -4.06, "RPBE": -3.222}, {"member": "Hf", "note": "Its own record lists a doubt, and the adatom is only metastable on the surface. A rearranged structure has an adsorption energy of -6.99 eV in r²SCAN+rVV10.", "r²SCAN+rVV10": -5.501, "PBEsol": -5.876, "RPBE": -4.921}, {"member": "Ta", "note": "Its own record lists a doubt, and the adatom is only metastable on the surface. A rearranged structure has an adsorption energy of -7.75 eV in r²SCAN+rVV10.", "r²SCAN+rVV10": -6.138, "PBEsol": -6.895, "RPBE": -5.688}, {"member": "Re", "note": "Its own record lists a doubt, and the adatom is only metastable on the surface. A rearranged structure has an adsorption energy of -7.66 eV in r²SCAN+rVV10.", "r²SCAN+rVV10": -6.418, "PBEsol": -7.419, "RPBE": -5.903}, {"member": "Os", "note": "Its own record lists a doubt, and the adatom is only metastable on the surface. A rearranged structure has an adsorption energy of -9.05 eV in r²SCAN+rVV10.", "r²SCAN+rVV10": -7.95, "PBEsol": -8.89, "RPBE": -7.315}, {"member": "Ir", "note": "Its own record lists a doubt, and the adatom is only metastable on the surface. A rearranged structure has an adsorption energy of -9.23 eV in r²SCAN+rVV10.", "r²SCAN+rVV10": -8.477, "PBEsol": -9.272, "RPBE": -7.681}, {"member": "Pt", "note": "Its own record lists a doubt, and the adatom is only metastable on the surface. A rearranged structure has an adsorption energy of -8.09 eV in r²SCAN+rVV10.", "r²SCAN+rVV10": -7.757, "PBEsol": -8.063, "RPBE": -6.722}, {"member": "Au", "r²SCAN+rVV10": -4.521, "PBEsol": -4.622, "RPBE": -3.493}, {"member": "Pb", "r²SCAN+rVV10": -3.755, "PBEsol": -4.006, "RPBE": -3.229}, {"member": "Bi", "r²SCAN+rVV10": -3.326, "PBEsol": -3.752, "RPBE": -2.931}], "agreement": {"margin": 0.02, "all methods": {"on_each_member's_sign": {"agree": 41, "disagree": 0}, "on_each_pair's_order": {"agree": 759, "disagree": 54, "too_close_to_tell": 7}}, "PBEsol against r²SCAN+rVV10": {"on_each_member's_sign": {"agree": 41, "disagree": 0}, "on_each_pair's_order": {"agree": 768, "disagree": 43, "too_close_to_tell": 9}, "mean_difference": -0.419, "mean_absolute_difference_as_percent_of_the_mean_size": 9.1, "mean_absolute_difference_in_changes_between_members_as_percent_of_their_mean_size": 22.0}, "RPBE against r²SCAN+rVV10": {"on_each_member's_sign": {"agree": 41, "disagree": 0}, "on_each_pair's_order": {"agree": 775, "disagree": 33, "too_close_to_tell": 12}, "mean_difference": 0.475, "mean_absolute_difference_as_percent_of_the_mean_size": 10.1, "mean_absolute_difference_in_changes_between_members_as_percent_of_their_mean_size": 16.0}}}, {"quantity": "barrier for exchange with a surface atom, in eV", "methods_and_checks": ["Plane-wave PAW in the DFT code. Sites and paths were searched on a learned potential that was corrected to each member's first method, and were converged in every semilocal one, while any hybrid's values are single points. In an exchange the adatom takes a surface atom's place, and that atom becomes the adatom. On flat faces, mostly of metals, r²SCAN+rVV10's barriers have a median error of 26% against 87 measurements, which misses our mark of 20%."], "members": [{"member": "Na", "r²SCAN+rVV10": 0.296, "PBEsol": 0.311, "RPBE": 0.256}, {"member": "Mg", "r²SCAN+rVV10": 0.344, "PBEsol": 0.276, "RPBE": 0.26}, {"member": "Al", "r²SCAN+rVV10": 0.651, "PBEsol": 0.544, "RPBE": 0.529}, {"member": "Si", "r²SCAN+rVV10": 0.953, "PBEsol": 0.833, "RPBE": 0.813}, {"member": "Ti", "note": "Its own record lists a doubt, and the adatom is only metastable on the surface. A rearranged structure has an adsorption energy of -5.25 eV in r²SCAN+rVV10.", "r²SCAN+rVV10": 0.184, "PBEsol": 0.075, "RPBE": 0.129}, {"member": "V", "note": "Its own record lists a doubt, and the adatom is only metastable on the surface. A rearranged structure has an adsorption energy of -4.83 eV in r²SCAN+rVV10.", "r²SCAN+rVV10": 0.173, "PBEsol": 0.144, "RPBE": 0.155}, {"member": "Cr", "note": "Its own record lists a doubt, and the adatom is only metastable on the surface. A rearranged structure has an adsorption energy of -3.58 eV in r²SCAN+rVV10.", "r²SCAN+rVV10": 0.306, "PBEsol": 0.242, "RPBE": 0.268}, {"member": "Mn", "note": "Its own record lists a doubt, and the adatom is only metastable on the surface. A rearranged structure has an adsorption energy of -3.62 eV in r²SCAN+rVV10.", "r²SCAN+rVV10": 0.433, "PBEsol": 0.329, "RPBE": 0.38}, {"member": "Co", "note": "Its own record lists a doubt, and the adatom is only metastable on the surface. A rearranged structure has an adsorption energy of -5.09 eV in r²SCAN+rVV10.", "r²SCAN+rVV10": 0.471, "PBEsol": 0.408, "RPBE": 0.413}, {"member": "Ni", "note": "Its own record lists a doubt, and the adatom is only metastable on the surface. A rearranged structure has an adsorption energy of -5.51 eV in r²SCAN+rVV10.", "r²SCAN+rVV10": 0.532, "PBEsol": 0.444, "RPBE": 0.47}, {"member": "Cu", "note": "Its own record lists a doubt, and the adatom is only metastable on the surface. A rearranged structure has an adsorption energy of -4.20 eV in r²SCAN+rVV10.", "r²SCAN+rVV10": 0.495, "PBEsol": 0.446, "RPBE": 0.446}, {"member": "Zn", "r²SCAN+rVV10": 0.461, "PBEsol": 0.403, "RPBE": 0.373}, {"member": "Ga", "r²SCAN+rVV10": 0.704, "PBEsol": 0.608, "RPBE": 0.595}, {"member": "Ge", "note": "Its own record lists a doubt.", "r²SCAN+rVV10": 0.938, "PBEsol": 0.829, "RPBE": 0.795}, {"member": "Y", "note": "Its own record lists a doubt, and the adatom is only metastable on the surface. A rearranged structure has an adsorption energy of -5.65 eV in r²SCAN+rVV10.", "r²SCAN+rVV10": 0.244, "PBEsol": 0.158, "RPBE": 0.174}, {"member": "Zr", "note": "Its own record lists a doubt, and the adatom is only metastable on the surface. A rearranged structure has an adsorption energy of -6.70 eV in r²SCAN+rVV10.", "r²SCAN+rVV10": 0.2, "PBEsol": 0.07, "RPBE": 0.089}, {"member": "Nb", "note": "Its own record lists a doubt, and the adatom is only metastable on the surface. A rearranged structure has an adsorption energy of -6.70 eV in r²SCAN+rVV10.", "r²SCAN+rVV10": 0.087, "PBEsol": 0.059, "RPBE": 0.079}, {"member": "Mo", "note": "Its own record lists a doubt, and the adatom is only metastable on the surface. A rearranged structure has an adsorption energy of -5.59 eV in r²SCAN+rVV10.", "r²SCAN+rVV10": 0.135, "PBEsol": 0.105, "RPBE": 0.124}, {"member": "Rh", "note": "Its own record lists a doubt, and the adatom is only metastable on the surface. A rearranged structure has an adsorption energy of -7.58 eV in r²SCAN+rVV10.", "r²SCAN+rVV10": 0.471, "PBEsol": 0.421, "RPBE": 0.423}, {"member": "Pd", "note": "Its own record lists a doubt, and the adatom is only metastable on the surface. A rearranged structure has an adsorption energy of -5.93 eV in r²SCAN+rVV10.", "r²SCAN+rVV10": 0.532, "PBEsol": 0.472, "RPBE": 0.497}, {"member": "Ag", "r²SCAN+rVV10": 0.381, "PBEsol": 0.375, "RPBE": 0.366}, {"member": "In", "r²SCAN+rVV10": 0.613, "PBEsol": 0.553, "RPBE": 0.543}, {"member": "Sb", "r²SCAN+rVV10": 0.771, "PBEsol": 0.731, "RPBE": 0.671}, {"member": "Ir", "note": "Its own record lists a doubt, and the adatom is only metastable on the surface. A rearranged structure has an adsorption energy of -9.23 eV in r²SCAN+rVV10.", "r²SCAN+rVV10": 0.5, "PBEsol": 0.424, "RPBE": 0.435}, {"member": "Pt", "note": "Its own record lists a doubt, and the adatom is only metastable on the surface. A rearranged structure has an adsorption energy of -8.09 eV in r²SCAN+rVV10.", "r²SCAN+rVV10": 0.559, "PBEsol": 0.482, "RPBE": 0.532}, {"member": "Au", "r²SCAN+rVV10": 0.466, "PBEsol": 0.46, "RPBE": 0.464}, {"member": "Pb", "r²SCAN+rVV10": 0.728, "PBEsol": 0.678, "RPBE": 0.646}, {"member": "Bi", "r²SCAN+rVV10": 0.727, "PBEsol": 0.676, "RPBE": 0.639}], "agreement": {"margin": 0.02, "all methods": {"on_each_member's_sign": {"agree": 28, "disagree": 0}, "on_each_pair's_order": {"agree": 341, "disagree": 6, "too_close_to_tell": 31}}, "PBEsol against r²SCAN+rVV10": {"on_each_member's_sign": {"agree": 28, "disagree": 0}, "on_each_pair's_order": {"agree": 346, "disagree": 6, "too_close_to_tell": 26}, "mean_difference": -0.0643, "mean_absolute_difference_as_percent_of_the_mean_size": 13.7, "mean_absolute_difference_in_changes_between_members_as_percent_of_their_mean_size": 15.7}, "RPBE against r²SCAN+rVV10": {"on_each_member's_sign": {"agree": 28, "disagree": 0}, "on_each_pair's_order": {"agree": 348, "disagree": 3, "too_close_to_tell": 27}, "mean_difference": -0.064, "mean_absolute_difference_as_percent_of_the_mean_size": 13.4, "mean_absolute_difference_in_changes_between_members_as_percent_of_their_mean_size": 17.1}}}]}